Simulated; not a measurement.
{"formula": "Sc4Ru3Ge", "space_group": "R-3m", "property": "electric field gradients and quadrupole couplings", "method": {"name": "r²SCAN", "program": "dft", "known_error": "In our tests on 74 crystals, 83 quadrupole couplings of various elements lay typically 10% from the measured ones, and within 25% four times in five, though small ones can be far off."}, "notes": ["The gradients are for atoms at rest. Vzz is the tensor's principal value of largest size. A coupling is the size of eQVzz/h, for the isotope's tabulated quadrupole moment Q (Stone, IAEA, INDC(NDS)-0833, 2021). A site's number counts its element's sites in the structure's order."], "caution": "Some of these results are doubtful; see the notes after them.", "structure": {"cell": {"a": 4.543, "c": 22.475}, "sites": [["Sc", "6c", 0, 0, 0.1206], ["Sc", "6c", 0, 0, 0.3721], ["Ru", "3a", 0, 0, 0], ["Ru", "6c", 0, 0, 0.2486], ["Ge", "3b", 0, 0, 0.5]], "relaxed_in": "r²SCAN", "starting_structure": "a calculated one from the Alexandria database"}, "values": {"sites": {"Sc1": {"Vzz_1e21_V_per_m2": -1.03, "asymmetry": 0.0, "Vzz_axis": "along c (towards a neighbouring Ru)", "isotope": "45Sc", "quadrupole_coupling_size_MHz": 5.5, "highest_NQR_line_MHz": 1.18}, "Sc2": {"Vzz_1e21_V_per_m2": 0.77, "asymmetry": 0.0, "Vzz_axis": "along c (along its bonds to Ge and Ru)", "isotope": "45Sc", "quadrupole_coupling_size_MHz": 4.11, "highest_NQR_line_MHz": 0.881}, "Ru1": {"Vzz_1e21_V_per_m2": 0.88, "asymmetry": 0.0, "isotope": "101Ru", "quadrupole_coupling_size_MHz": 9.8, "highest_NQR_line_MHz": 2.94}, "Ru2": {"Vzz_1e21_V_per_m2": -3.76, "asymmetry": 0.0, "isotope": "101Ru", "quadrupole_coupling_size_MHz": 41.9, "highest_NQR_line_MHz": 12.6}, "Ge": {"Vzz_1e21_V_per_m2": -0.34, "asymmetry": 0.0, "isotope": "73Ge", "quadrupole_coupling_size_MHz": 1.62, "highest_NQR_line_MHz": 0.271}}}, "ground_state": {"method": "r²SCAN", "program": "dft", "energy_above_hull_meV_per_atom": 16, "magnetic_order": "none"}, "notes_on_the_results": {"notes": ["At Ru1, Ru2 and Ge, a coarser mesh of k-points may change the gradient by up to a quarter, or by 0.04 × 10²¹ V/m² where it is small."]}, "run_times": {"this_property": ["r²SCAN single point with electric field gradients (8 atoms, 2,916 k-points): 16 s on 16 vCPUs (AMD EPYC).", "r²SCAN single point with electric field gradients (8 atoms, 1,372 k-points): 24 s on 4 vCPUs (AMD EPYC).", "Together these used 5.9 vCPU-minutes."]}}